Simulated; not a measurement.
{"formula": "CaPt2Zn3", "space_group": "P6/mmm", "property": "orbital make-up of the electronic states", "method": {"name": "r²SCAN, with Löwdin's projections of the states", "program": "our DFT code", "known_error": "In our tests on 61 crystals, our DFT code and VASP agreed within 0.05 eV on a centre and 1 point on a share nine times in ten, but another choice of orbitals often changes a share by 10 to 60% of itself, and typically moves a centre by 0.1 eV, or by 0.3 for an early metal's d and 0.7 for a metal's p."}, "notes": ["Our DFT code projects the states on free atoms' orbitals, made orthogonal by Löwdin's method, and our own script averages over energy, so counts and shares are approximate.", "A shell's centre is the mean energy of the middle 80% of its filled states, over all its element's atoms, and its marks are the means around their 10% and 90% points. Its count includes its share of the bonds, so a formally empty shell has one too.", "In our tests against measurement (in arXiv:1505.05245 and arXiv:2007.11150), r²SCAN put the d states of Zn and Cd 1.6 to 3.2 eV too high.", "Energies are from the Fermi level, and states are counted down to −12 eV, or −17 for Zn 3d. A shell may have gaps between its marks, so its centre is a mean and needn't be a level. Weight in a distant band can pull a mark far out, and the centre too.", "Densities of states are of both spins, and are converged to about 5%, except beside narrow peaks and in dips. Those at the Fermi level are averaged over about 0.1 eV, so beside a steep edge they take in its tail.", "The empty d shell of Ca is projected on for the shares, and not for the counts.", "The d shell of Ca is wide enough to take in part of the neighbours' states, so its weight at the Fermi level can be too high.", "These states are calculated without spin–orbit coupling, which would split Pt 5d."], "caution": "Some of these results are doubtful; see the notes after them.", "structure": {"cell": {"a": 5.384, "c": 4.148}, "sites": [["Ca", "1a", 0, 0, 0], ["Pt", "2c", "1/3", "2/3", 0], ["Zn", "3g", 0.5, 0, 0.5]], "relaxed_in": "r²SCAN", "starting_structure": "a calculated one from the Open Quantum Materials Database"}, "values": {"filled_shells": {"Pt 5d": {"electrons_per_atom": 9.4, "centre_eV": -3.33, "lower_mark_eV": -5.4, "upper_mark_eV": -1.8}, "Zn 3d": {"electrons_per_atom": 10.0, "centre_eV": -7.6, "lower_mark_eV": -8.1, "upper_mark_eV": -7.0}}, "states_at_the_fermi_level_per_eV_per_atom": 0.33, "mean_states_per_eV_per_atom_in_ranges_from_the_fermi_level": {"−1.5 to 0 eV": 0.31, "−0.3 to 0 eV": 0.32, "0 to 0.3 eV": 0.36, "0 to 1.5 eV": 0.4}, "shares_at_the_fermi_level_percent": {"Ca 3d": 20, "Pt 5d": 17, "Zn 3d": 1, "the rest": 61}, "states_at_the_fermi_level_per_eV_per_atom_of_its_element": {"Ca 3d": 0.4, "Pt 5d": 0.17, "Zn 3d": 0.01}}, "ground_state": {"method": "r²SCAN", "program": "our DFT code", "energy_above_hull_meV_per_atom": 24, "magnetic_order": "none"}, "notes_on_the_results": {"notes": ["Within 1.5 eV of the Fermi level the density of states, per eV and atom and averaged over about 0.1 eV, is highest (0.73) at the lower end of that range. Within 1.5 eV of the Fermi level it is lowest (0.23) at −0.55 eV.", "The rest of the states lies in shells that aren't named, such as most elements' outer s, or in no orbital, as between the atoms. At the Fermi level it is so large that the named shells are a poor description. Most metals' empty p shells aren't projected on, so their neighbours' counts and shares take in part of that weight.", "The remaining notes are on the crystal's structure and ground state.", "The crystal lies 24 meV per atom above another structure of this formula, one built by analogy with a form of CaNi₂Zn₃, in space group P6/mmm too but with its atoms arranged differently."]}, "run_times": {"this_property": ["Our DFT code, r²SCAN single point with density of states, 2 runs (6 atoms, 576 k-points, 3,136-point k-mesh for the density of states): 24 to 25 s each on 4 vCPUs (Intel Xeon).", "Of these, the runs added for the analysis of the shells (methods run: r²SCAN) used 96 vCPU-seconds.", "Of these, the runs added for the analysis of the Fermi level (methods run: r²SCAN) used 1.7 vCPU-minutes.", "A calculation may also rest on runs that weren't added for it."]}}